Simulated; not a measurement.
{"formula": "YTe2Se", "space_group": "Cmcm", "property": "orbital make-up of the electronic states", "method": {"name": "r²SCAN+rVV10, with Löwdin's projections of the states", "program": "our DFT code", "known_error": "In our tests on 61 crystals, our DFT code and VASP agreed within 0.05 eV on a centre and 1 point on a share nine times in ten, but another choice of orbitals often changes a share by 10 to 60% of itself, and typically moves a centre by 0.1 eV, or by 0.3 for an early metal's d and 0.7 for a metal's p."}, "notes": ["Our DFT code projects the states on free atoms' orbitals, made orthogonal by Löwdin's method, and our own script averages over energy, so counts and shares are approximate.", "A shell's centre is the mean energy of the middle 80% of its filled states, over all its element's atoms, and its marks are the means around their 10% and 90% points. Its count includes its share of the bonds, so a formally empty shell has one too.", "Energies are from the Fermi level, and states are counted down to −17 eV. A shell may have gaps between its marks, so its centre is a mean and needn't be a level. Weight in a distant band can pull a mark far out, and the centre too.", "Densities of states are of both spins, and are converged to about 5%, except beside narrow peaks and in dips. Those at the Fermi level are averaged over about 0.1 eV, so beside a steep edge they take in its tail.", "The rest of the states lies in shells that aren't named, such as most elements' outer s, or in no orbital, as between the atoms. Most metals' empty p shells aren't projected on, so their neighbours' counts and shares take in part of that weight.", "The d shell of Y is wide enough to take in part of the neighbours' states, so its weight in the filled states and at the Fermi level can be too high.", "These states are calculated without spin–orbit coupling, which would split Se 4p and Te 5p."], "values": {"filled_shells": {"Y 4d": {"electrons_per_atom": 1.8, "centre_eV": null, "lower_mark_eV": null, "upper_mark_eV": -1.3}, "Te 5s": {"electrons_per_atom": 1.9, "centre_eV": -11.54, "lower_mark_eV": -13.7, "upper_mark_eV": -5.9}, "Te 5p": {"electrons_per_atom": 4.1, "centre_eV": -3.36, "lower_mark_eV": null, "upper_mark_eV": -1.0}, "Se 4p": {"electrons_per_atom": 4.7, "centre_eV": -2.9, "lower_mark_eV": -4.4, "upper_mark_eV": -1.5}}, "states_at_the_fermi_level_per_eV_per_atom": 0.15, "mean_states_per_eV_per_atom_in_ranges_from_the_fermi_level": {"−1.5 to 0 eV": 0.4, "−0.3 to 0 eV": 0.17, "0 to 0.3 eV": 0.16, "0 to 1.5 eV": 0.17}, "shares_at_the_fermi_level_percent": {"Te 5p": 79, "Te 5s": 8, "Y 4d": 5, "Se 4p": 4, "the rest": 4}, "states_at_the_fermi_level_per_eV_per_atom_of_its_element": {"Y 4d": 0.028, "Te 5s": 0.026, "Te 5p": 0.24, "Se 4p": 0.023}}, "structure": {"cell": {"a": 4.181, "b": 24.848, "c": 4.287}, "sites": [["Y", "4c", 0, 0.1787, 0.25], ["Te", "4c", 0, 0.5752, 0.25], ["Te", "4c", 0, 0.9248, 0.25], ["Se", "4c", 0, 0.2942, 0.25]], "relaxed_in": "r²SCAN+rVV10", "starting_structure": "a calculated one from the Alexandria database"}, "ground_state": {"method": "r²SCAN+rVV10", "program": "our DFT code", "energy_above_hull_meV_per_atom": 28, "magnetic_order": "none"}, "notes_on_the_results": {"notes": ["Part of Y 4d lies far down, among the s bands, which pull its lower mark down to −11.1 eV, and can pull its centre too, which comes out at −3.52 eV, so neither is given as a value.", "Part of Te 5p lies far down, among the s bands, which pull its lower mark down to −7.2 eV, so that isn't given as a value.", "Within 1.5 eV of the Fermi level the density of states, per eV and atom and averaged over about 0.1 eV, is highest (0.81) at the lower end of that range. Within 1.5 eV of the Fermi level it is lowest (0.15) at the Fermi level."]}, "run_times": {"this_property": ["Our DFT code, r²SCAN+rVV10 single point with density of states (8 atoms, 648 k-points, 3,840-point k-mesh for the density of states): 48 s on 16 vCPUs (AMD EPYC)."]}}